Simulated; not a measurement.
{"formula": "La4SbAsTe2", "space_group": "P2/m", "property": "Bader charges", "method": {"name": "r²SCAN+rVV10, with Bader's analysis of the density", "program": "our DFT code", "known_error": "In our tests on over 100 crystals, our DFT code's and VASP's mean charges of an element differed by 0.01 e in the median, and by about 0.3 e at most, in perchlorates, where our DFT code's match a calculation with all the electrons."}, "notes": ["A Bader charge is not an oxidation state: in a salt it's usually smaller, and in an alloy it also counts how the atoms share the space.", "Our own script averages the atoms' charges, and gives any maximum of the density on a bond between two like atoms of a non-metal or metalloid to those atoms.", "Electrons between the atoms, as in an electride, count as an atom's unless the density has a maximum there.", "The values leave out spin–orbit coupling."], "structure": {"cell": {"a": 7.833, "b": 4.507, "c": 7.907, "beta": 109.14}, "sites": [["La", "2m", 0.2665, 0, 0.7717], ["La", "2n", 0.2547, 0.5, 0.235], ["Sb", "1a", 0, 0, 0], ["As", "1e", 0.5, 0.5, 0], ["Te", "1f", 0, 0.5, 0.5], ["Te", "1g", 0.5, 0, 0.5]], "relaxed_in": "r²SCAN+rVV10", "starting_structure": "a calculated one from the Alexandria database"}, "values": {"mean_charges_e": {"La": 1.57, "Sb": -1.7, "As": -1.82, "Te": -1.38}, "mean_basin_volumes_Å3": {"La": 24.3, "Sb": 42.8, "As": 37.0, "Te": 43.4}}, "ground_state": {"method": "r²SCAN+rVV10", "program": "our DFT code", "energy_above_hull_meV_per_atom": 11, "magnetic_order": "none"}, "run_times": {"this_property": ["Our DFT code, r²SCAN+rVV10 single point with Bader charges (8 atoms, 336 k-points): 21 s on 16 vCPUs (AMD EPYC)."]}}